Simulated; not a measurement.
{"formula": "MgMnV5O12", "space_group": "P1", "property": "refractive index and optical absorption", "method": {"name": "r²SCAN+U by independent particles, moved to HSE06's gap, without excitons, local fields, phonons or spin–orbit coupling", "program": "dft", "known_error": "We have no test on magnets, and in our tests on 54 other crystals with direct gaps over 1.2 eV, it missed the refractive index measured below the gap by 3% on average."}, "notes": ["HSE06 can hold up moments and open a false gap in a compound that is really a metal, as many with one d electron or a mixed valence are.", "The onsets share the error of HSE06's gap. In our tests on 44 magnetic insulators of 3d metals, HSE06 missed the measured gap, mostly an edge of absorption, by 0.7 eV on average, and was usually too wide.", "Coordinates of k are in the reciprocal axes of the conventional cell.", "The remaining notes are on the crystal's structure and ground state.", "In our tests on oxides, the gap in r²SCAN with a U missed measured ones by 0.5 eV on average, and was about as often too wide as too narrow.", "r²SCAN+U can choose the wrong magnetic order, or give one to a crystal that really has none."], "caution": "Some of these results are doubtful; see the notes after them.", "values": {"refractive_index_at_long_wavelengths": 2.34, "electronic_permittivity": 5.48, "refractive_index_at_589_nm": 2.63, "refractive_index_at_589_nm_by_polarisation": {"at 45° from a": 2.24, "at 47° from a": 2.66, "at 38° from b": 2.96}, "birefringence_at_long_wavelengths": 0.273, "birefringence_at_589_nm": 0.725, "abbe_number": null, "onset_of_direct_absorption_at_1_per_μm_eV": 1.86, "onset_above_band_gap_eV": 0.07, "onset_of_direct_absorption_at_10_per_μm_eV": 1.97, "direct_absorption_at_589_nm_per_μm": 9.3, "efficiency_of_an_ideal_solar_cell_0.5_μm_thick_by_direct_absorption_percent": 24.5}, "structure": {"cell": {"a": 5.445, "b": 6.962, "c": 6.969, "alpha": 75.35, "beta": 71.5, "gamma": 71.47}, "sites": [["Mg", "1a", -0.0058, 0.0055, -0.0047], ["Mn", "1a", 0.9957, 0.6193, 0.381], ["V", "1a", 0.0057, 0.5415, 0.8983], ["V", "1a", 0.4973, 0.8084, 0.1947], ["V", "1a", 0.4878, 0.3426, 0.1075], ["V", "1a", 0.5294, 0.8782, 0.6647], ["V", "1a", 0.9868, 0.1007, 0.4675], ["O", "1a", 0.0665, 0.3226, 0.3292], ["O", "1a", 0.0917, 0.9318, 0.2925], ["O", "1a", 0.1359, 0.0214, 0.6691], ["O", "1a", 0.3526, 0.458, 0.8812], ["O", "1a", 0.4098, 0.8645, 0.9328], ["O", "1a", 0.4191, 0.5409, 0.2496], ["O", "1a", 0.5643, 0.7535, 0.463], ["O", "1a", 0.5705, 0.0731, 0.143], ["O", "1a", 0.6491, 0.121, 0.5611], ["O", "1a", 0.8591, 0.326, 0.9735], ["O", "1a", 0.8981, 0.6897, 0.6759], ["O", "1a", 0.9002, 0.7203, 0.0768]], "relaxed_in": "r²SCAN+U (U = 1.7 eV on Mn and 1 eV on V)", "starting_structure": "a calculated one from the Materials Project"}, "ground_state": {"method": "r²SCAN+U", "program": "dft", "energy_above_hull_meV_per_atom": 76, "magnetic_order": "ferromagnetic"}, "notes_on_the_results": {"notes": ["Every transition is moved up by 1.35 eV, which makes the least direct gap 1.86 eV, as in HSE06. The band gap in HSE06 is 1.79 eV, and without phonons nothing is absorbed between the two.", "The transition across r²SCAN+U's least direct gap, at a point near k = (0.48, −0.22, 0.27), is weak: its Kane energy 2|p|²/m is 0.03 eV, as a mean over polarisations. No transition at that point up to 3.0 eV higher has a mean Kane energy of 1 eV.", "The polarisations' onsets lie close together: their spread, from where one reaches 1 per μm to where all do, is 0.04 eV.", "Up to 9 eV, the mean ε₂, smoothed by 0.1 eV, has peaks of 4.7 at 2.7 eV and 4.9 at 6.7 eV.", "Light of 589 nm lies above the direct gap, so the index there is the real part of a complex one, which we haven't tested and which can change fast with the wavelength. The mean index doesn't rise from 656 nm to 486, where it is 2.94 and 2.71, so it has no Abbe number.", "Sunlight (AM1.5G) offers 19.8 mA/cm² above the band gap of 1.79 eV, of which a film 500 nm thick on a mirror, with no reflection at its front, absorbs 17.8 by direct transitions. With only the radiative loss of a perfect absorber with that gap, a film's efficiency would be 24.5%. That is as uncertain as the absorption near the edge.", "The shift exceeds the gap that it corrects, so the strength of the absorption near the edge is uncertain. Where that absorption is strong, the index is uncertain too, even at long wavelengths. In a magnet one shift for all transitions is crude, and those within an ion's own shell, which colour many such crystals, are missing."]}, "run_times": {"this_property": ["HSE06 single point with band energies (19 atoms, 36 k-points, bands at 10 k-points, spin-polarised): 1.9 min on 16 vCPUs (AMD EPYC).", "r²SCAN+U single point with independent-particle optics (19 atoms, 192 k-points, 169 bands, k·p interpolation between the k-points, spin-polarised): 6.0 min on 16 vCPUs (Intel Xeon).", "r²SCAN+U single point with independent-particle optics (19 atoms, 192 k-points, 1 k-point for the optics, 55 empty bands, spin-polarised): 3.1 min on 16 vCPUs (AMD EPYC).", "Together these used 2.9 vCPU-hours."]}}